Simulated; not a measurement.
{"formula": "C9H7NOS2", "space_group": "P2_1/c", "property": "orbital make-up of the electronic states", "method": {"name": "r²SCAN+rVV10, with Löwdin's projections of the states", "program": "our DFT code", "known_error": "In our tests on 61 crystals, our DFT code and VASP agreed within 0.05 eV on a centre and 1 point on a share nine times in ten, but another choice of orbitals often changes a share by 10 to 60% of itself, and typically moves a centre by 0.1 eV, or by 0.3 for an early metal's d and 0.7 for a metal's p."}, "notes": ["Our DFT code projects the states on free atoms' orbitals, made orthogonal by Löwdin's method, and our own script averages over energy, so counts and shares are approximate.", "A shell's centre is the mean energy of the middle 80% of its filled states, over all its element's atoms, and its marks are the means around their 10% and 90% points. Its count includes its share of the bonds, so a formally empty shell has one too.", "Energies are from the valence-band top, and states are counted down to −12 eV. A shell may have gaps between its marks, so its centre is a mean and needn't be a level. Weight in a distant band can pull a mark far out, and the centre too.", "The shares of the highest filled and the lowest empty state are means over any states that are degenerate with them. Those within 0.3 eV can differ, since a flatter band nearby can outweigh that state.", "The rest of the states lies in shells that aren't named, such as most elements' outer s, or in no orbital, as between the atoms.", "The remaining notes are on the crystal's structure and ground state.", "In a crystal of molecules, the gap in r²SCAN+rVV10 was typically 35 to 45% narrower than by G₀W₀ in our tests."], "caution": "Some of these results are doubtful; see the notes after them.", "structure": {"cell": {"a": 12.719, "b": 5.537, "c": 12.427, "beta": 95.34}, "sites": [["C", "4e", 0.0705, 0.4307, 0.327], ["C", "4e", 0.0726, 0.2513, 0.4056], ["C", "4e", 0.1376, 0.0827, 0.7449], ["C", "4e", 0.142, 0.0576, 0.4029], ["C", "4e", 0.206, 0.2219, 0.2431], ["C", "4e", 0.209, 0.0416, 0.3209], ["C", "4e", 0.2458, 0.0097, 0.0802], ["C", "4e", 0.3224, 0.001, -0.0045], ["C", "4e", 0.3566, 0.164, 0.6393], ["H", "4e", 0.0157, 0.5803, 0.3285], ["H", "4e", 0.0197, 0.2367, 0.9688], ["H", "4e", 0.1367, 0.556, 0.1833], ["H", "4e", 0.1441, 0.5826, 0.964], ["H", "4e", 0.2625, 0.6098, 0.8158], ["H", "4e", 0.2809, 0.0199, 0.9151], ["H", "4e", 0.3638, 0.6722, 0.5005], ["O", "4e", 0.1712, 0.6241, 0.5845], ["N", "4e", 0.2703, 0.1937, 0.1551], ["S", "4e", 0.4035, 0.5606, 0.2156], ["S", "4e", 0.414, 0.2461, 0.0242]], "relaxed_in": "r²SCAN+rVV10", "starting_structure": "a measured one from the Crystallography Open Database"}, "values": {"filled_shells": {"C 2p": {"electrons_per_atom": 2.7, "centre_eV": -4.99, "lower_mark_eV": -9.5, "upper_mark_eV": -1.2}, "H 1s": {"electrons_per_atom": 0.7, "centre_eV": -5.72, "lower_mark_eV": -9.6, "upper_mark_eV": -3.1}, "O 2p": {"electrons_per_atom": 4.6, "centre_eV": -3.84, "lower_mark_eV": -7.1, "upper_mark_eV": -1.3}, "N 2p": {"electrons_per_atom": 3.3, "centre_eV": -6.64, "lower_mark_eV": -10.9, "upper_mark_eV": -1.3}, "S 3p": {"electrons_per_atom": 4.0, "centre_eV": -2.2, "lower_mark_eV": -5.9, "upper_mark_eV": -0.1}}, "shares_within_0.3_eV_of_the_valence_band_top_percent": {"S 3p": 87, "C 2p": 6, "N 2p": 2, "O 2p": 2, "H 1s": 1, "the rest": 3}, "shares_within_0.3_eV_of_the_conduction_band_bottom_percent": {"C 2p": 49, "S 3p": 31, "O 2p": 9, "H 1s": 4, "N 2p": 2, "the rest": 6}, "shares_of_the_highest_filled_state_percent": {"S 3p": 87, "C 2p": 6, "O 2p": 2, "N 2p": 2, "H 1s": 1, "the rest": 2}, "shares_of_the_lowest_empty_state_percent": {"C 2p": 48, "S 3p": 32, "O 2p": 8, "H 1s": 3, "N 2p": 2, "the rest": 7}}, "ground_state": {"method": "r²SCAN+rVV10", "program": "our DFT code", "energy_above_hull_meV_per_atom": 211, "magnetic_order": "none"}, "notes_on_the_results": {"notes": ["What a shell has below the lowest energy that is counted, as in the 2s bands of N, O and F, is left out, so its count can be short. That limit may run through a band here, so the marks and centres of N 2p may depend on it.", "The remaining notes are on the crystal's structure and ground state.", "Its volume ends 6% smaller than in the measured structure from which it began. The calculation leaves out thermal and zero-point expansion."]}, "run_times": {"this_property": ["Our DFT code, r²SCAN+rVV10 single point with density of states (80 atoms, 45 k-points, 250-point k-mesh for the density of states): 4.4 min on 16 vCPUs (Intel Xeon)."]}}